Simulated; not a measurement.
{"title": "On β-ZrF₄(100), one Zr atom takes 4 hfac in exchange for the surface's halide", "sort": "ligand exchange", "process": "A model of a step in thermal atomic layer etching. Materials and reagents are varied systematically, so this pair needn't be a known or workable etch.", "surface": "β-ZrF₄(100). The reacting atom is one of the top Zr atoms, chosen for its low coordination. It starts with 6 F as neighbours, of which 1 F is terminal.", "notation": "Each energy is that of its equation's right side less the left, so it's negative where energy is released. What isn't in square brackets is a gas. hfac is hexafluoroacetylacetonate.", "series": [{"series": "On fluorides and fluorinated surfaces, a metal atom takes 4 hfac in exchange for the surface's halide", "what_changes": "the surface", "here": "β-ZrF₄(100)"}, {"series": "On surfaces of ZrF₄, a metal atom takes 4 hfac in exchange for the surface's halide", "what_changes": "the face or the site", "here": "β-ZrF₄(100)"}, {"series": "On β-ZrF₄(100), one Zr atom takes 4 of an anionic ligand in exchange for the surface's halide", "what_changes": "the ligand", "here": "hfac"}, {"series": "On β-ZrF₄(100), one Zr atom takes one hfac after another", "what_changes": "their number", "here": 4}, {"series": "On fluorides and fluorinated surfaces, a metal atom takes as many hfac as its valence", "what_changes": "the surface", "here": "β-ZrF₄(100)"}], "method": {"slab": "The slab was cut from the crystal, at r²SCAN+rVV10's lattice, as a stoichiometric and nonpolar one whose ending the learned potential PET-MAD chose. Both its sides were relaxed in r²SCAN+rVV10 before its lowest atoms were held. For this record DFT relaxed all but the 54 held atoms of the slab's 160 (Zr₃₂F₁₂₈), in a periodic cell of 12.59 by 12.59 Å at 75° (1.54 nm²) that is 32.5 Å high.", "dft": "Plane-wave PAW DFT in our DFT code, with a cutoff of 570 eV (around which the plane waves fade out), the Γ point alone, Gaussian smearing of 0.02 eV and a dipole correction. Each gas is one molecule in a box, at the same cutoff. Structures were converged on r²SCAN+rVV10's own forces, to 0.03 eV/Å unless a doubt says otherwise, by our optimiser, in which a learned potential only chooses the next point. Each energy is then a single point with a search for lower electronic states, magnetic ones included. The values in HSE06-D3(BJ), rev-vdW-DF2, RPBE and ωB97M-V are such single points on r²SCAN+rVV10's structures, and not those methods' own minima or saddles. RPBE has no dispersion term, so can put a state that dispersion binds, as it does a large adsorbed molecule, far too high.", "search": "Each changed surface was searched with the potential PET-MAD-S 1.6, learned from r²SCAN without spin, with D3(BJ) added, in 480 to 528 relaxations from random starts, short hot dynamics, ligands placed anew and hops of anions. Only forms in which every ligand is whole and bonded to the reacting atom, and no other metal atom has moved by over 1.6 Å, were counted. Those counts include a deeper search, from new starts and with more moves of anions, for the surface with 3 hfac on its Zr atom and 3 F fewer, the surface with 4 hfac on its Zr atom and 4 F fewer and the surface without its Zr atom and 4 F. For the surface with 3 hfac on its Zr atom and 3 F fewer, DFT also relaxed a form that was found from another start, or on the matching slab of Hf. The vacancy was also searched without the limit on moves, which gained 0.1 eV at most. More starts were then made from these states' forms and their relatives' (with other ligands, or more or fewer, on this slab or a like one), and most were first relaxed and ranked with a second learned potential. Such a start led DFT to the given form of [the surface with 4 hfac on its Zr atom and 4 F fewer]. This record's counts and times leave out that ranking, and the starts that weren't kept. Molecules' shapes and spins were searched with the learned potential OrbMol-v2. DFT relaxed the lowest one or few of each, and its own lowest is given. A lower form may exist.", "crystal": "The bulk crystal is ZrF₄ in the space group C2/c, relaxed in r²SCAN+rVV10, with a 3×3×4 mesh of k-points."}, "known_errors": ["This sort missed our check against the temperatures at which chlorosilanes and TiCl₄ begin to etch fluoride powders, which tests only an order. Over 17 cases, the energy of an atom's whole removal from one flat face in r²SCAN+rVV10 put 28 of 38 like pairs (74%) in the measured order, where the mark was 75% and chance gives 50%. Those cases rest on seven slabs, and no other ligand or sort of surface was tested.", "A search with twice the effort and another seed led DFT to a form of one of the changed surfaces over 0.1 eV lower in 11 of 46 repeated cases (by up to 1.33 eV). Those repeats were made without any deeper search. On halides, slabs with 1.5 to 2.1 times the atoms changed 12 cases' energies by 0.076 eV on average (2.1% of their mean size), and by at most 0.22. VASP, on the same structures and where it found the same total moments, changed 26 cases' energies by 0.035 eV on average (1.3% of their mean size), and by at most 0.18. A finer k-mesh changed 24 cases' energies by 0.007 eV on average (0.2% of their mean size), and by at most 0.08.", "With two or more ligands on the atom, one search alone can miss a far lower form. ", "Molecules and crystals passed our check of the changes between like cases, against measured or tabulated enthalpies, which include the vibrations that these energies lack. r²SCAN+rVV10's mean errors, with their shares of the enthalpies' mean size, were 0.17 eV (5%) for 19 sublimations of halides, 0.10 eV (9%) for 13 gaseous dimers and adducts, 0.31 eV (33%) for 9 gas reactions that each exchange two to four F for Cl (half of it from InF₃ alone) and 0.33 eV (35%) for 4 reactions that form gaseous acetylacetonates. In the first two groups its values mostly lie above the enthalpies. On r²SCAN+rVV10's structures the four shares were 4, 8, 50 and 52% in HSE06-D3(BJ); 11, 10, 39 and 46% in rev-vdW-DF2; 43, 42, 41 and 53% in RPBE; 4, 5, 35 and 24% in ωB97M-V.", "Energies are electronic ones, extrapolated to no smearing, with no zero-point, thermal or entropy terms and no spin–orbit coupling. They hold for this slab and coverage, and the slab's size wasn't varied for this case.", "These are differences between minima. No barrier was calculated, nor any decomposition of the ligands, and each gas is the one written molecule, though some would condense or form larger ones."], "doubts": ["Some of these results are doubtful; see the notes after them."], "values": [{"quantity": "energy to take up the last ligand from its acid", "definition": "[the surface with 3 hfac on its Zr atom and 3 F fewer] + Hhfac → [the surface with 4 hfac on its Zr atom and 4 F fewer] + HF", "eV": {"r²SCAN+rVV10": 0.86, "ωB97M-V": 0.73}}, {"quantity": "energy for the atom to leave with its ligands", "definition": "[the surface with 4 hfac on its Zr atom and 4 F fewer] → [the surface without its Zr atom and 4 F] + Zr(hfac)₄", "eV": {"r²SCAN+rVV10": 2.35, "HSE06-D3(BJ)": 1.0, "ωB97M-V": 2.44}}, {"quantity": "energy for the atom to leave as its plain halide", "definition": "[the starting surface] → [the surface without its Zr atom and 4 F] + ZrF₄", "eV": {"r²SCAN+rVV10": 3.45, "HSE06-D3(BJ)": 3.1, "rev-vdW-DF2": 2.56, "RPBE": 0.65, "ωB97M-V": 3.49}, "agreement": "The 4 methods with dispersion agree on the sign, and span 0.93 eV, or 27% of r²SCAN+rVV10's value. RPBE, without dispersion, has the same sign as r²SCAN+rVV10."}, {"quantity": "energy of the whole removal from this site", "definition": "[the starting surface] + 4 Hhfac → [the surface without its Zr atom and 4 F] + Zr(hfac)₄ + 4 HF", "eV": {"r²SCAN+rVV10": 2.84, "HSE06-D3(BJ)": 2.69, "rev-vdW-DF2": 2.36, "RPBE": 2.05, "ωB97M-V": 2.7}, "agreement": "The 4 methods with dispersion agree on the sign, and span 0.48 eV, or 17% of r²SCAN+rVV10's value. RPBE, without dispersion, has the same sign as r²SCAN+rVV10."}, {"quantity": "energy of the whole removal from the bulk crystal", "definition": "[one Zr atom's share of the bulk crystal] + 4 Hhfac → Zr(hfac)₄ + 4 HF", "eV": {"r²SCAN+rVV10": 1.99, "HSE06-D3(BJ)": 1.88, "rev-vdW-DF2": 1.69, "RPBE": 1.78, "ωB97M-V": 1.83}, "agreement": "The 4 methods with dispersion agree on the sign, and span 0.30 eV, or 15% of r²SCAN+rVV10's value. RPBE, without dispersion, has the same sign as r²SCAN+rVV10."}], "notes": ["In the search for the surface with 3 hfac on its Zr atom and 3 F fewer, the learned potential met a form 0.31 eV below the given one, in which a ligand was no longer bonded to the reacting atom, and which DFT didn't calculate. That form was passed over, so the state may be metastable.", "In the search for the surface with 4 hfac on its Zr atom and 4 F fewer, the learned potential met a form 0.41 eV below the given one, in which a ligand was no longer bonded to the reacting atom, and which DFT didn't calculate. That form was passed over, so the state may be metastable.", "With 4 hfac, the Zr atom has moved 3.0 Å from its site, and is already partly removed."], "states": {"about": "All of these are r²SCAN+rVV10's, unless a key names another method. An atom's number is its place in the cell, and a bonded neighbour is any atom within about 1.3 times the sum of the covalent radii. A slab's gap and edges are those of the whole thin slab at its k-points, surface states and underside included, so they aren't the material's own. Where a molecule has no bound empty level, its LUMO is a state of its box. The dipole is the whole cell's, and is positive where its positive end is on top. Numbers differ from state to state. Positions are those of the reacting atom, its ligands and their bonded neighbours, or of the atoms around a vacancy, with the vacuum along +z.", "each": [{"state": "the starting surface", "formula": "Zr₃₂F₁₂₈", "bonded_neighbours_Å": {"Zr25": "F143 1.87, F133 2.02, F110 2.03, F119 2.04, F124 2.05, F116 2.12"}, "bonds_that_tie_it_to_the_surface_Å": {"Zr25": [2.02, 2.03, 2.04, 2.05, 2.12]}, "bader_charges_e": {"Zr25": 2.88}, "gap_eV": {"r²SCAN+rVV10": 5.56, "HSE06-D3(BJ)": 7.06}, "band_edges_from_the_vacuum_eV": {"r²SCAN+rVV10": {"highest_filled": -10.82, "lowest_empty": -5.26}, "HSE06-D3(BJ)": {"highest_filled": -11.98, "lowest_empty": -4.92}}, "dipole_e_Å": 0.01, "positions_Å": "Zr25 15.18 11.83 17.91; F110 17.09 11.22 18.23; F116 15.98 12.85 16.23; F119 13.26 11.81 17.20; F124 15.23 10.32 16.52; F133 14.82 13.74 18.44; F143 14.66 11.03 19.52"}, {"state": "the surface with 3 hfac on its Zr atom and 3 F fewer", "formula": "Zr₃₂C₁₅H₃O₆F₁₄₃", "other_starts_relaxed_by_dft_lie_higher_by_eV": [0.63, 0.69, 0.76, 0.81, 0.83, 0.83, 0.84], "bonded_neighbours_Å": {"Zr30": "F143 2.09, F132 2.09, F140 2.12, F137 2.15, F109 2.16, O172 2.11, O158 2.18, O186 2.23"}, "bonds_that_tie_it_to_the_surface_Å": {"Zr30": [2.09, 2.09, 2.12, 2.15, 2.16]}, "ligands'_bonds_to_metal_atoms_Å": ["hfac: O158–Zr30 2.18, O170–Zr24 2.09", "hfac: O172–Zr30 2.11, O184–Zr21 2.13", "hfac: O186–Zr30 2.23, O198–Zr29 2.04"], "rise_from_its_starting_place_Å": 0.18, "bader_charges_e": {"Zr30": 2.93, "O158": -1.24, "O170": -1.24, "O172": -1.24, "O184": -1.24, "O186": -1.23, "O198": -1.24, "sum over the ligands": -2.02}, "gap_eV": {"r²SCAN+rVV10": 2.96, "HSE06-D3(BJ)": 3.79}, "dipole_e_Å": 0.89}, {"state": "the surface with 4 hfac on its Zr atom and 4 F fewer", "formula": "Zr₃₂C₂₀H₄O₈F₁₄₈", "other_starts_relaxed_by_dft_lie_higher_by_eV": [0.28, 0.62, 0.9, 0.9, 1.15, 1.19], "bonded_neighbours_Å": {"Zr25": "F142 2.11, F118 2.14, O171 2.12, O185 2.15, O199 2.17, O211 2.17, O169 2.29, O183 2.29"}, "bonds_that_tie_it_to_the_surface_Å": {"Zr25": [2.11, 2.14]}, "ligands'_bonds_to_metal_atoms_Å": ["hfac: O157–Zr24 2.18, O169–Zr24 2.27, O169–Zr25 2.29", "hfac: O171–Zr25 2.12, O183–Zr25 2.29", "hfac: O185–Zr23 2.44, O185–Zr25 2.15, O197–Zr23 2.37", "hfac: O199–Zr25 2.17, O211–Zr25 2.17"], "rise_from_its_starting_place_Å": 1.88, "bader_charges_e": {"Zr25": 2.79, "O157": -1.2, "O169": -1.25, "O171": -1.22, "O183": -1.22, "O185": -1.26, "O197": -1.18, "O199": -1.23, "O211": -1.2, "sum over the ligands": -2.65}, "gap_eV": {"r²SCAN+rVV10": 3.06, "HSE06-D3(BJ)": 3.97}, "band_edges_from_the_vacuum_eV": {"r²SCAN+rVV10": {"highest_filled": -7.52, "lowest_empty": -4.45}, "HSE06-D3(BJ)": {"highest_filled": -8.08, "lowest_empty": -4.11}}, "dipole_e_Å": 1.58, "positions_Å": "Zr21 18.63 9.60 17.86; Zr23 11.15 11.21 17.17; Zr24 13.91 15.77 17.83; Zr25 13.11 12.91 19.79; F118 13.01 11.76 17.99; F142 12.53 14.32 18.34; O157 15.50 16.41 19.18; C158 16.51 15.91 19.70; C159 17.05 16.63 20.95; F160 17.07 17.94 20.81; F161 18.25 16.19 21.32; F162 16.18 16.32 21.94; C163 17.01 14.62 19.40; C164 16.11 13.69 19.00; C165 16.50 12.21 19.08; F166 17.19 11.94 20.19; F167 17.27 11.86 18.04; F168 15.40 11.45 19.06; O169 14.86 13.90 18.71; H170 18.00 14.32 19.72; O171 12.10 12.86 21.66; C172 12.11 13.58 22.70; C173 11.44 12.90 23.90; F174 10.15 12.68 23.62; F175 12.02 11.72 24.14; F176 11.51 13.64 25.01; C177 12.58 14.87 22.81; C178 13.03 15.56 21.67; C179 13.11 17.10 21.80; F180 13.67 17.44 22.97; F181 13.81 17.64 20.82; F182 11.87 17.59 21.77; O183 13.26 15.06 20.54; H184 12.49 15.41 23.74; O185 11.07 12.52 19.23; C186 9.96 12.67 19.94; C187 9.53 14.11 20.13; F188 9.28 14.64 18.91; F189 8.45 14.23 20.89; F190 10.51 14.85 20.67; C191 9.24 11.63 20.40; C192 9.68 10.31 20.05; C193 9.52 9.24 21.16; F194 8.27 9.19 21.63; F195 10.31 9.65 22.18; F196 9.90 8.05 20.78; O197 10.31 10.01 19.03; H198 8.38 11.77 21.03; O199 14.73 12.99 21.23; C200 15.13 12.18 22.13; C201 16.09 12.83 23.14; F202 16.66 11.92 23.94; F203 17.05 13.52 22.53; F204 15.39 13.68 23.91; C205 14.81 10.85 22.24; C206 13.96 10.25 21.30; C207 13.88 8.72 21.25; F208 12.61 8.31 21.31; F209 14.55 8.16 22.27; F210 14.43 8.32 20.10; O211 13.27 10.83 20.42; H212 15.28 10.24 22.99"}, {"state": "Hhfac", "formula": "C₅H₂O₂F₆", "bonded_neighbours_Å": {"H1": "O14 1.01"}, "bader_charges_e": {"H1": 0.65, "O14": -1.16}}, {"state": "HF", "formula": "HF", "bonded_neighbours_Å": {"H1": "F2 0.92"}, "bader_charges_e": {"H1": 0.72, "F2": -0.72}}, {"state": "the surface without its Zr atom and 4 F", "formula": "Zr₃₁F₁₂₄", "other_starts_relaxed_by_dft_lie_higher_by_eV": [0.0, 0.06, 0.11, 0.2], "bonded_neighbours_Å": {"F121": "Zr27 1.91", "F129": "Zr24 1.89", "F109": "Zr21 1.89", "Zr24": "F139 1.89, F129 1.89, F114 2.02, F115 2.12, F140 2.15, F120 2.17", "Zr21": "F109 1.89, F137 1.89, F138 2.05, F110 2.08, F112 2.13, F124 2.15", "Zr23": "F144 1.86, F111 2.04, F113 2.07, F116 2.07, F132 2.08, F123 2.09", "Zr26": "F89 2.03, F69 2.04, F120 2.05, F91 2.05, F67 2.09, F131 2.10, F128 2.11", "F116": "Zr23 2.07, Zr7 2.21"}, "gap_eV": {"r²SCAN+rVV10": 5.34, "HSE06-D3(BJ)": 6.87}, "dipole_e_Å": -0.05, "positions_Å": "Zr21 18.72 9.60 18.00; Zr23 11.12 11.19 16.97; Zr24 13.94 15.61 17.89; Zr26 16.74 14.57 15.05; F109 17.22 10.01 19.06; F116 12.07 10.85 15.17; F121 15.20 10.43 16.27; F129 13.27 13.93 18.42"}, {"state": "Zr(hfac)₄", "formula": "ZrC₂₀H₄O₈F₂₄", "bonded_neighbours_Å": {"Zr1": "8 O at 2.16 to 2.20"}, "bader_charges_e": {"Zr1": 2.77, "O2": -1.2, "O14": -1.2, "O16": -1.21, "O28": -1.21, "O30": -1.21, "O42": -1.21, "O44": -1.2, "O56": -1.2}, "homo_lumo_gap_eV": {"r²SCAN+rVV10": 3.01, "HSE06-D3(BJ)": 3.83}, "positions_Å": "Zr1 10.55 10.51 11.14; O2 10.20 9.65 9.14; C3 10.80 8.77 8.48; C4 10.19 8.54 7.09; F5 8.91 8.17 7.21; F6 10.22 9.68 6.39; F7 10.83 7.60 6.39; C8 11.93 8.05 8.86; C9 12.52 8.25 10.10; C10 13.76 7.45 10.49; F11 14.78 8.28 10.75; F12 14.15 6.61 9.52; F13 13.52 6.73 11.59; O14 12.14 9.05 11.00; H15 12.36 7.33 8.18; O16 8.82 11.07 12.37; C17 8.01 10.42 13.07; C18 7.16 11.31 14.00; F19 6.23 10.61 14.66; F20 7.97 11.89 14.91; F21 6.55 12.27 13.31; C22 7.83 9.04 13.09; C23 8.56 8.26 12.21; C24 8.32 6.74 12.15; F25 9.45 6.09 12.44; F26 7.94 6.39 10.92; F27 7.38 6.34 13.01; O28 9.44 8.65 11.40; H29 7.09 8.60 13.73; O30 11.23 12.36 12.07; C31 11.38 12.74 13.26; C32 11.60 14.26 13.39; F33 12.67 14.62 12.69; F34 10.54 14.91 12.90; F35 11.77 14.64 14.66; C36 11.38 11.94 14.40; C37 11.26 10.56 14.26; C38 11.31 9.67 15.50; F39 11.57 10.36 16.62; F40 10.12 9.06 15.66; F41 12.24 8.72 15.36; O42 11.09 9.93 13.19; H43 11.52 12.38 15.37; O44 12.10 11.39 9.85; C45 12.07 12.26 8.95; C46 13.43 12.50 8.28; F47 13.84 11.36 7.70; F48 14.34 12.85 9.19; F49 13.38 13.45 7.34; C50 10.96 12.98 8.51; C51 9.71 12.77 9.10; C52 8.50 13.58 8.60; F53 7.55 12.75 8.16; F54 8.82 14.42 7.60; F55 7.99 14.30 9.60; O56 9.42 11.98 10.03; H57 11.06 13.70 7.72"}, {"state": "ZrF₄", "formula": "ZrF₄", "bonded_neighbours_Å": {"Zr1": "F5 1.90, F3 1.90, F2 1.90, F4 1.90"}, "bader_charges_e": {"Zr1": 2.75, "F5": -0.69}}]}, "notes_on_the_results": {"doubts": ["In the surface with 3 hfac on its Zr atom and 3 F fewer the ligands come within 2.7 Å of their periodic images, so its energy is that of a crowded layer.", "In the surface with 4 hfac on its Zr atom and 4 F fewer the ligands come within 2.7 Å of their periodic images, so its energy is that of a crowded layer."]}, "run_times": ["r²SCAN+rVV10 relaxation in our DFT code, with the learned potential PET-MAD choosing the steps, 26 runs (155 to 212 atoms): 52 to 1,314 s each on 16 vCPUs (AMD EPYC, AMD EPYC 9755, Intel Xeon).", "r²SCAN+rVV10 single point in our DFT code, with a search for lower electronic states, 26 runs (155 to 212 atoms): 105 to 921 s each on 16 vCPUs (AMD EPYC, AMD EPYC 9755, Intel Xeon, Intel Xeon 6975P-C).", "search for low forms with the learned potential PET-MAD and D3(BJ), 7 runs (155 to 212 atoms): 2,077 to 9,850 s each on 16 vCPUs (AMD EPYC, Intel Xeon).", "search for low forms with the learned potential PET-MAD and D3(BJ), 5 runs (155 to 199 atoms): 2,904 to 4,148 s each on 32 vCPUs (AMD EPYC, Intel Xeon).", "rev-vdW-DF2 single point in our DFT code, with a search for lower electronic states, 5 runs (155 to 212 atoms): 51 to 224 s each on 16 vCPUs (AMD EPYC, AMD EPYC 9755).", "RPBE single point in our DFT code, with a search for lower electronic states, 5 runs (155 to 212 atoms): 42 to 160 s each on 16 vCPUs (AMD EPYC, AMD EPYC 9755, Intel Xeon).", "HSE06-D3(BJ) single point in our DFT code, with a search for lower electronic states, 2 runs (155 to 160 atoms): 21 to 23 s each on one H200.", "ωB97M-V single point in our DFT code, with a search for lower electronic states (160 atoms): 59 s on one H200.", "HSE06-D3(BJ) single point in our DFT code, with a search for lower electronic states (199 atoms): 1,418 s on 16 vCPUs (Intel Xeon).", "a run of our DFT code that needed more memory (199 atoms): 1,746 s on 16 vCPUs (Intel Xeon).", "ωB97M-V single point in our DFT code, with a search for lower electronic states (199 atoms): 3,587 s on 32 vCPUs (AMD EPYC 9755).", "HSE06-D3(BJ) single point in our DFT code, with a search for lower electronic states, 2 runs (155 to 212 atoms): 22 to 30 s each on one H100.", "ωB97M-V single point in our DFT code, with a search for lower electronic states, 3 runs (155 to 212 atoms): 62 to 80 s each on one H100.", "search for a molecule's low forms with the learned potential OrbMol-v2, 4 runs (2 to 57 atoms): 13 to 779 s each on 8 vCPUs (AMD EPYC, Intel Xeon).", "r²SCAN+rVV10 relaxation of a molecule in our DFT code, with the learned potential OrbMol-v2 choosing the steps, 4 runs (2 to 57 atoms): 12 to 97 s each on 16 vCPUs (AMD EPYC).", "r²SCAN+rVV10 single point of a molecule in our DFT code, with a search for lower electronic states, 2 runs (15 to 57 atoms): 29 to 114 s each on 16 vCPUs (AMD EPYC).", "rev-vdW-DF2 single point of a molecule in our DFT code, with a search for lower electronic states, 2 runs (15 to 57 atoms): 20 to 62 s each on 16 vCPUs (AMD EPYC).", "RPBE single point of a molecule in our DFT code, with a search for lower electronic states, 2 runs (15 to 57 atoms): 13 to 34 s each on 16 vCPUs (AMD EPYC).", "HSE06-D3(BJ) single point of a molecule in our DFT code, with a search for lower electronic states, 3 runs (5 to 57 atoms): 12 to 19 s each on one H200.", "ωB97M-V single point of a molecule in our DFT code, with a search for lower electronic states, 2 runs (5 to 15 atoms): 14 to 22 s each on one H200.", "r²SCAN+rVV10 single point of a molecule in our DFT code, with a search for lower electronic states, 2 runs (2 to 5 atoms): 32 to 44 s each on 8 vCPUs (AMD EPYC).", "rev-vdW-DF2 single point of a molecule in our DFT code, with a search for lower electronic states, 2 runs (2 to 5 atoms): 18 to 20 s each on 8 vCPUs (AMD EPYC).", "RPBE single point of a molecule in our DFT code, with a search for lower electronic states, 2 runs (2 to 5 atoms): 9 to 12 s each on 8 vCPUs (AMD EPYC).", "HSE06-D3(BJ) single point of a molecule in our DFT code, with a search for lower electronic states (2 atoms): 19 s on 8 vCPUs (AMD EPYC).", "ωB97M-V single point of a molecule in our DFT code, with a search for lower electronic states (2 atoms): 66 s on 8 vCPUs (AMD EPYC).", "ωB97M-V single point of a molecule in our DFT code, with a search for lower electronic states (57 atoms): 56 s on one H100.", "r²SCAN+rVV10 single point of the bulk crystal in our DFT code, with a search for lower electronic states (30 atoms): 18 s on 16 vCPUs (AMD EPYC).", "rev-vdW-DF2 single point of the bulk crystal in our DFT code, with a search for lower electronic states (30 atoms): 11 s on 16 vCPUs (AMD EPYC).", "RPBE single point of the bulk crystal in our DFT code, with a search for lower electronic states (30 atoms): 10 s on 16 vCPUs (AMD EPYC).", "HSE06-D3(BJ) single point of the bulk crystal in our DFT code, with a search for lower electronic states (30 atoms): 23 s on one H200.", "ωB97M-V single point of the bulk crystal in our DFT code, with a search for lower electronic states (30 atoms): 36 s on one H200."]}